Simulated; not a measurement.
{"formula": "BaCu2GeS4", "space_group": "I222", "property": "spin–orbit splittings at the band edges", "method": {"name": "r²SCAN with spin–orbit coupling", "program": "dft", "known_error": "In our tests on 11 semiconductors with no atom heavier than tellurium, r²SCAN's split-off energies were typically 5% under the measured ones (in Carrier and Wei, arXiv:cond-mat/0403409), while its gaps are usually too narrow, and its spin splittings have had only one test against measurement (Sakano et al., arXiv:1205.3005)."}, "notes": ["The bands, and so the gap, were made self-consistent with spin–orbit coupling, with no atom moved.", "Coordinates of k are in the reciprocal axes of the conventional cell.", "The remaining notes are on the crystal's structure and ground state.", "r²SCAN puts Cu's and Ag's filled d levels too high, so such a compound's gap is typically 0.6 to 1.1 eV too narrow, and can close."], "caution": "Some of these results are doubtful; see the notes after them.", "structure": {"cell": {"a": 6.201, "b": 7.338, "c": 8.093}, "sites": [["Ba", "2a", 0, 0, 0], ["Cu", "4j", 0, 0.5, 0.163], ["Ge", "2c", 0, 0, 0.5], ["S", "8k", 0.2118, 0.1702, 0.6618]], "relaxed_in": "r²SCAN", "starting_structure": "a calculated one from the Alexandria database"}, "values": {"r²SCAN_gap_without_the_coupling_eV": 0.89, "r²SCAN_gap_with_the_coupling_eV": 0.89, "valence_top_at": "zone-boundary point k = (0, 0, 1)", "conduction_bottom_at": "zone-boundary point k = (0, 0, 1)", "valence_spin_splitting_meV": 0, "valence_spin_splitting_coefficient_α_eV_Å": 0.06, "conduction_spin_splitting_meV": 0, "conduction_spin_splitting_coefficient_α_eV_Å": "under 0.05"}, "measured": ["Measured on BaCu2GeS4 (P3121): band gap 2.49 eV (UV-vis diffuse reflectance).", "Measured on BaCu2GeS4 (P3121): band gap 2.47 eV (powder).", "Measured on Cu2BaGeS4 (trigonal): band gap 2.47 eV."], "ground_state": {"method": "r²SCAN", "program": "dft", "energy_above_hull_meV_per_atom": 38, "magnetic_order": "none"}, "notes_on_the_results": {"notes": ["r²SCAN's gap with the coupling, 0.89 eV, is well under HSE06's with spin–orbit coupling, 1.73, which can make the spin splittings many times too large.", "Without the coupling, neither edge is a threefold level that lies clear of the other bands, so no split-off energy is given.", "Spins at the valence edge: the band's two branches lie within 1 meV of each other. Near the zone-boundary point k = (0, 0, 1) they part by 2αk, with a linear coefficient α of 0.06 eV Å along [0 0 1] and under 0.05 across it. The spins point towards the point or away from it, in a radial pattern, one way where k lies along [0 1 0] and the other way where it lies across that. Their component along any one axis makes up at most 61% of their squared length, with each direction of k weighted by its splitting squared. Rashba's pattern makes up 0% of the spins' squared length, with the same weights.", "Spins at the conduction edge: the band's two branches lie within 1 meV of each other. Near the zone-boundary point k = (0, 0, 1) they have no splitting that is linear in k, or one with a coefficient under 0.05 eV Å. The fit gives about 0.029, which is too small to be resolved here.", "The remaining notes are on the crystal's structure and ground state.", "The crystal lies 38 meV per atom above another structure of this formula, one from the Materials Project in space group P3_121."]}, "run_times": {"this_property": ["r²SCAN+SOC single point with band energies (8 atoms, 96 k-points, with a search for the band edges over many further k-points): 25 s on 16 vCPUs (AMD EPYC)."]}}